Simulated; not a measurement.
{"formula": "FeCoPt6", "space_group": "P4/mmm", "property": "magnetic moments under pressure", "method": {"name": "r²SCAN, from cells of slightly less and more volume with the shape and atoms relaxed, at 0 K", "program": "dft", "known_error": "In our tests of r²SCAN on three strongly magnetic metals, the net moment's fall with pressure was within 12% of the measured one in two of them, but three times too small in YFe₂, and in 29 crystals whose d ln m/d ln V was 1 or more, another meta-GGA found no magnetic order in half, and typically differed by a factor of two in the rest."}, "notes": ["The values leave out spin–orbit coupling.", "The remaining notes are on the crystal's structure and ground state.", "r²SCAN puts the magnetic metals Cr, Fe and Co too low in energy beside many of their compounds, so one that has been made can seem unstable, most of all where that element is among its competing phases.", "r²SCAN can give a metal moments that are too large, or that the real one lacks, and can choose the wrong order."], "caution": "The crystal's structure or ground state is in some doubt; see the notes after the results.", "values": {"log_moment_slope_with_log_volume": 0.38, "hydrostatic_bulk_modulus_GPa": 247}, "structure": {"cell": {"a": 3.872, "c": 7.765}, "sites": [["Fe", "1a", 0, 0, 0], ["Co", "1b", 0, 0, 0.5], ["Pt", "1c", 0.5, 0.5, 0], ["Pt", "1d", 0.5, 0.5, 0.5], ["Pt", "4i", 0, 0.5, 0.2497]], "relaxed_in": "r²SCAN", "starting_structure": "a calculated one from the Alexandria database"}, "ground_state": {"method": "r²SCAN", "program": "dft", "energy_above_hull_meV_per_atom": 2, "magnetic_order": "antiferromagnetic"}, "notes_on_the_results": {"notes": ["With 2% less and more volume (steps of 0.02 in ln V), and the shape and atoms relaxed, in the same magnetic order, the pressure changes by +5.19 and −4.68 GPa, which is a bulk modulus of 247 GPa. Each 1% of volume changes a by 0.33% and c by 0.34%.", "The integral of the spin density's size, which is 0.84 μB per atom, changes by −0.78% when squeezed and by +0.73% when stretched, so d ln m/d ln V is 0.38.", "The remaining notes are on the crystal's structure and ground state.", "In its magnetic order, a distortion strains the crystal by up to 0.2% and shifts atoms by up to 0.02 Å, which is averaged out in the structure that is given."]}, "run_times": {"this_property": ["r²SCAN relaxation in a fixed cell, 6 runs (16 atoms, 400 k-points, spin-polarised): from 56 s (2 steps) to 1.7 min (1 step) on 16 vCPUs (Intel Xeon), summing to 7.8 min."]}}